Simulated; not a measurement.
{"property": "binding of a point defect to a dislocation", "host": "BAs", "host_structure": "zinc-blende", "dislocation": "30° Shockley partial", "burgers_vector": "1/6⟨112⟩, 1.95 Å long", "line": "⟨110⟩", "glide_plane": "{111}", "core": "B core", "form": "glide set, with its core atoms paired along the line", "defect": "interstitial F", "series": ["Interstitials at the 30° Shockley partial (B core) in BAs, by defect", "Interstitial F at the dislocations of BAs, by dislocation"], "definition": "The defect's energy in the perfect crystal less that at its best place found at the core, each over the same cell without it, so that a positive value means attraction. The defect is defined by the atoms added and removed, and may take any shape. The main value has the Fermi level at the middle of each method's own gap, and on each side the charge that HSE06 makes stable there, among those found. The cores' own bands keep their filling.", "cell": "A periodic cell of 576 atoms, 13.5 Å long along the line, has two straight dislocations of opposite sign, joined by a ribbon of intrinsic stacking fault. Each lies 16 Å from the nearest other, and the cell was strained to cancel its mean stress, except along the line. The two cores are chemically unlike, and can carry opposite charges, which shifts each one's electrostatic potential. One dislocation takes the defect.", "method": "Plane-wave PAW DFT in our DFT code, at 0 K, with no vibrations or spin–orbit coupling. Every run has a cutoff of 330 eV (the middle of its fade, and below the program's default for many elements), with our DFT code's larger frozen core for As, and Gaussian smearing of 0.01 eV. r²SCAN relaxed the structures, at its own lattice. The values in HSE06 and a dielectric-dependent r²SCAN hybrid (10.7% exact exchange, which is 1/ε∞ in r²SCAN) are single points on those. Each supercell's energy follows our DFT code's search for lower electronic states, magnetic ones included. The reference is a perfect supercell of 576 atoms with the same length along the line. Forces are under 0.02 eV/Å, at the k-point (¼, ¼, ¼). Charged cells have Kumagai and Oba's correction, with r²SCAN's static permittivity (a mean of 9.4), and the two cells are aligned by the potential at the atoms farthest from the cores. A charge counts only where our own test finds its carriers bound to the defect, and not spread through the cell or along a core. A carrier that only a hybrid's own relaxation would trap is missed.", "search": "At the core the learned potential PET-MAD made 96 relaxations, from unlike hollows and other places and from random leaps. At each charge of the main search another learned potential relaxed 76 starts. DFT relaxed 13 structures: the lowest of those, and at other charges its own lowest and some with a bond opened. The perfect crystal was searched likewise, with 14 in DFT.", "known_errors": "This kind of calculation missed its small check against measurements. In Si, r²SCAN binds neutral O 44% and neutral B 90% more strongly than measured, and neutral Au 53% more weakly, though measurements average over sites. A weaker check of sites, mostly against images of nitride alloys, passed with 9 of 10: in eight cases in GaN, AlN and diamond (four from one experiment) r²SCAN puts the solute on the observed side of the core, as its size alone would, and in GaN it picks the dislocation that gathers more Al, but not the one that gathers more Mg. Binding energies in other hosts, and the charge levels, are unchecked. In 15 repeats, a cell with 1.8 times the atoms changed r²SCAN's binding by 0.025 eV (3%) on average, and by up to 0.08 eV (20%) for a charged dopant in GaAs. In 5, a longer line changed it by 0.016 eV (1%) on average. In 29 random cases, two searches from different seeds, one twice as wide and neither with exchanges of atoms, gave main values within 0.05 eV in 25. For a vacancy and an interstitial in SiC they differed by 0.6 and 0.7 eV (19 and 66%). In 6 cases the energy at some charge differed by over 0.1 eV, so the other charges and the levels are less sure. On 67 bindings in 14 semiconductors, r²SCAN in VASP differed by 0.024 eV (2%) on average, and at most by 0.18 eV (43%), for Cu in InP. That leaves out five in which VASP ended in another spin state, and those in which it gave no value. In 58 tests of r²SCAN, PBEsol and RPBE on small cells, these settings gave forces within 0.5% of those at 600 eV with the default cores.", "doubts": ["Some of these results are doubtful; see the notes after them."], "charge": {"at_the_core": 0, "in_the_perfect_crystal": 0}, "binding_energy_eV": {"r²SCAN": 2.64, "HSE06": 2.51, "dielectric-dependent r²SCAN hybrid": 2.69}, "agreement": "All find attraction. They span 0.18 eV, or 7% of their mean size.", "by_charge": {"+1": {"r²SCAN at the core": "2 B at 1.54–1.55 Å, 0.0 μB", "r²SCAN in the perfect crystal": "1 B + 1 As at 1.46–1.86 Å, 0.0 μB", "binding_eV": {"r²SCAN": 2.56, "HSE06": 2.58}}, "0": {"r²SCAN at the core": "1 B at 1.40 Å, 1.0 μB", "r²SCAN in the perfect crystal": "1 B at 1.40 Å, 1.0 μB", "binding_eV": {"r²SCAN": 2.64, "HSE06": 2.51}}, "−1": {"r²SCAN at the core": "5 As + 5 B at 2.24–2.79 Å, 0.0 μB", "r²SCAN in the perfect crystal": "4 As + 6 B at 2.13–2.46 Å, 0.0 μB", "binding_eV": {"r²SCAN": 2.72, "HSE06": 2.63}}, "−3": {"r²SCAN at the core": "changes the other dislocation's bonds, probably by passing carriers to it", "r²SCAN in the perfect crystal": "leaves electrons in a band"}}, "charge_levels": {"about": "Transitions between the charges that count, in eV above the perfect crystal's valence edge, so with no shallow, hydrogen-like ones. HSE06 has only the charges that r²SCAN makes stable, or nearly so, in or near its gap, at the core or in the crystal. The core's are given only within the window in which the clean core stays neutral, as judged by the clean array's bands and by opening a bond to trap two carriers.", "r²SCAN": {"crystal's_gap": 1.4, "in_the_perfect_crystal": {"+1/0": 0.41, "0/−1": 0.9}, "window": [0.11, 0.7], "at_the_core": {"+1/0": 0.33}, "binding_eV_with_the_Fermi_level_at_the_window's_ends": [2.56, 2.64]}, "HSE06": {"crystal's_gap": 1.84, "in_the_perfect_crystal": {"+1/0": 0.7, "0/−1": 1.22}, "window": [0.12, 1.16], "at_the_core": {"+1/0": 0.77, "0/−1": 1.1}, "binding_eV_with_the_Fermi_level_at_the_window's_ends": [2.58, 2.57]}}, "structures_in_r²SCAN": {"about": "Of the main states. Atoms are given in Å from the guest, with z along the line, and at the core y normal to {111}. The crystal's nearest neighbours are 2.07 Å apart. An interstitial's clean site is the six nearest atoms of the clean cell. A Löwdin charge depends on its basis, and suits only a comparison of the two places.", "clean_core": {"period_ang": 6.77, "in_6.77_ang_of_line": {"rings_of_3_4_5_or_7_atoms": {"5": 3}, "atoms_without_their_four_usual_neighbours": {"B bonded to 3 As and 1 B": 2}}, "shortest_and_longest_bonds_ang": {"B–As": [2.0, 2.19], "B–B": [1.82, 1.82]}, "least_and_greatest_bond_angle_deg": [87, 130]}, "at_the_core": {"ang_from_the_core's_middle": 0.4, "side": "level with its middle", "clean_site's_Voronoi_volume_percent_over_the_crystal's": 2.4, "electron's_potential_energy_at_the_clean_site_over_the_far_atoms'_eV": 0.5, "nearest_atoms": "1 B at 1.40 Å", "host_atoms_that_moved_over_0.3_bonds": 2, "Lowdin_charge_e": -0.35, "moment_added_to_the_cell_muB": 1.0, "atoms": ["F 0.00 0.00 0.00", "B -0.13 0.06 -1.40", "As 1.64 -0.79 1.57", "As -1.95 -0.82 -1.39", "B -0.09 0.08 2.58", "B 2.62 -0.13 -0.21", "As -0.11 2.09 -1.66", "As 1.64 -0.81 -2.01", "As -0.11 2.04 1.86", "B -2.85 -0.13 0.35", "B -1.04 2.68 0.13", "As -1.88 -0.78 2.11", "As 2.74 1.96 -0.10", "B 1.43 -2.86 1.13", "B -1.68 -2.86 -1.04", "As -2.95 1.95 0.24", "As -0.60 -3.49 0.77", "B 1.83 2.69 1.64", "B 1.83 2.70 -1.77"]}, "in_the_perfect_crystal": {"nearest_atoms": "1 B at 1.40 Å", "host_atoms_that_moved_over_0.3_bonds": 1, "Lowdin_charge_e": -0.32, "moment_added_to_the_cell_muB": 1.0, "guest's_Hirshfeld_moment_muB": 0.05, "relaxation_volume_from_the_cell's_pressure_ang3": 14.8, "atoms": ["F 0.00 0.00 0.00", "B 1.32 0.31 0.35", "As -1.81 -0.84 0.45", "B -2.16 0.11 -1.32", "As 2.11 -0.53 -1.34", "As 1.08 2.33 0.42", "As 1.96 -0.54 2.11", "B -1.09 -2.72 0.43", "B -2.10 0.14 2.18", "B 0.96 0.15 -2.95", "B -0.01 2.89 -1.26", "As -1.02 -0.55 -2.93", "As -1.99 2.18 -1.26", "B 1.94 -2.60 -1.27", "As -0.04 -3.29 -1.27", "B -0.01 2.90 2.10", "As -1.99 2.20 2.10"]}}, "notes_on_the_results": {"doubts": ["Atoms over two bonds from the defect moved by up to 0.7 Å, so the core has shifted or been rebuilt, and the value holds for one defect in each 14 Å of line.", "In r²SCAN the clean cell would itself take up charge at that Fermi level, so the neutral line isn't the true reference there."]}, "run_times": ["r²SCAN relaxation of the host alone in the dipole's cell, with a search for lower electronic states, in our DFT code (576 atoms): 33 s on one H100.", "a search of a defect's sites and shapes, with the learned potential PET-MAD, 2 runs (576 atoms): 511 to 725 s each on 16 vCPUs (AMD EPYC 9755).", "r²SCAN relaxation of the defect in the dipole's cell, with a search for lower electronic states, in our DFT code, 13 runs (577 atoms): 21 to 86 s each on one H100.", "relaxations with a learned potential, and not DFT, 10 runs (577 atoms): 5 to 19 s each on one shared H100.", "r²SCAN relaxation of the host after the guest has left, in the dipole's cell, with a search for lower electronic states, in our DFT code (576 atoms): 29 s on one H100.", "HSE06 single point of the defect in the dipole's cell, with a search for lower electronic states, in our DFT code, 3 runs (577 atoms): 38 to 43 s each on one H100.", "HSE06 single point of the host alone in the dipole's cell, with a search for lower electronic states, in our DFT code (576 atoms): 39 s on one H100.", "r²SCAN relaxation of carriers that the clean core traps, in the dipole's cell, with a search for lower electronic states, in our DFT code, 2 runs (576 atoms): 32 to 42 s each on one H100.", "dielectric-dependent r²SCAN hybrid single point of the defect in the dipole's cell, with a search for lower electronic states, in our DFT code (577 atoms): 49 s on one H100.", "dielectric-dependent r²SCAN hybrid single point of the host alone in the dipole's cell, with a search for lower electronic states, in our DFT code (576 atoms): 48 s on one H100.", "r²SCAN relaxation of the host alone in the perfect supercell, with a search for lower electronic states, in our DFT code (576 atoms): 20 s on one H100.", "r²SCAN relaxation of the defect in the perfect supercell, with a search for lower electronic states, in our DFT code, 14 runs (577 atoms): 20 to 43 s each on one H100.", "HSE06 single point of the defect in the perfect supercell, with a search for lower electronic states, in our DFT code, 3 runs (577 atoms): 37 to 42 s each on one H100.", "HSE06 single point of the host alone in the perfect supercell, with a search for lower electronic states, in our DFT code (576 atoms): 38 s on one H100.", "dielectric-dependent r²SCAN hybrid single point of the defect in the perfect supercell, with a search for lower electronic states, in our DFT code (577 atoms): 51 s on one H100.", "dielectric-dependent r²SCAN hybrid single point of the host alone in the perfect supercell, with a search for lower electronic states, in our DFT code (576 atoms): 47 s on one H100."]}